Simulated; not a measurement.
{"formula": "KLiSO4", "space_group": "P31c", "property": "second-order optical susceptibility", "method": {"name": "r²SCAN perturbation theory to third order, for the electrons at low frequency with the ions held", "program": "The DFT code, with our own scripts for the figures over directions", "known_error": "In our tests on 17 crystals with gaps over 1.5 eV in r²SCAN, a main entry was typically 15% from the one measured with infrared light and at worst 3 times it, in NaNO₂, and small entries were far rougher."}, "notes": ["The response has local fields but no excitons, and keeps r²SCAN's own gap, which is about 6.1 eV on its k-mesh, though a mesh can miss the band edges.", "d is half of χ⁽²⁾, in Voigt's notation with x along a and z along c. Symmetry, and Kleinman's at low frequency, gives the entries that aren't listed, and all change sign in the inverted crystal.", "A powder's d is Kurtz and Perry's root mean square over orientations, which ignores phase matching. The largest d is a size, without its sign.", "Miller's ratio is the powder's d over the cube of the mean linear susceptibility.", "The remaining notes are on the crystal's structure and ground state.", "The gap in r²SCAN is typically 20 to 30% too narrow, by our tests."], "structure": {"cell": {"a": 5.11, "c": 8.706}, "sites": [["K", "2a", 0, 0, 0], ["Li", "2b", "1/3", "2/3", 0.1872], ["S", "2b", "1/3", "2/3", 0.7983], ["O", "2b", "1/3", "2/3", 0.9684], ["O", "6c", 0.0574, 0.3946, 0.7432]], "relaxed_in": "r²SCAN", "starting_structure": "a calculated one from the Materials Project"}, "values": {"powder_d_pm_per_V": 0.55, "largest_d_with_pump_and_harmonic_polarised_alike_pm_per_V": 0.74, "light_polarised_for_that_d": "at θ = 67° from z and φ = 60° from x", "d_pm_per_V": {"d33": 0.73, "d31": -0.47, "d11": 0.41}, "refractive_indices_for_light_polarised": {"across c": 1.478, "along c": 1.48}, "miller_ratio_pm_per_V": 0.328}, "measured": ["Measured on LiKSO4 (P63): refractive index 1.4723 (at 589 nm, in the basal plane, 298 K).", "Measured on LiKSO4 (hexagonal, P63): refractive index 1.4717 (at 589 nm, along c).", "Measured on LiKSO4 (hexagonal, P63): refractive index 1.4703 (at 656.3 nm, in the basal plane).", "Measured on LiKSO4 (P63): refractive index 1.4762 (single crystal, at 486 nm, along c)."], "ground_state": {"method": "r²SCAN", "program": "dft", "energy_above_hull_meV_per_atom": 0, "magnetic_order": "none"}, "notes_on_the_results": {"notes": ["The remaining notes are on the crystal's structure and ground state.", "The crystal's relaxation began in space group Cc with 14 atoms in the primitive cell, and ended within 0.03 Å of the higher symmetry of space group P31c."]}, "run_times": {"this_property": ["r²SCAN DFPT Raman tensors and χ⁽²⁾ with their ground state (14 atoms, 18 k-points, 48-point k-mesh for the density and further k-points of its own for the field's response): 46 s on 16 vCPUs (Intel Xeon)."]}}